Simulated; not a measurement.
{"material": "amorphous SiO₂/largely crystalline HfO₂ with an oxide layer of 50% Ge and 50% Ti", "family": "dipole layers between amorphous silica and largely crystalline hafnia", "design": {"dopant": "Ge", "codopant": "Ti", "share": 50}, "added_cations_1e14_per_cm2": {"Ge": 3.63, "Ti": 3.63}, "method": "Learned potentials made this structure. NEP89 quenched the two films, and PET-MAD relaxed them, and then, with every mass set to 25 u, melted the middle of the stack at 5000 K, held it at 3200 K for 4.5 ps, cooled it to 1400 K in 9 ps and then to 100 K, and relaxed it. r²SCAN at 500 eV (PAW, Γ point, dipole correction) then relaxed it for up to 12 steps, towards 0.12 eV/Å. Atoms tagged 0 stayed where the potentials put them, and those tagged 2 moved as one body. The undoped stacks' and crystalline oxides' values were calculated beforehand in the DFT code, with the same PAW files. A threshold shift is the vacuum step of a blank, which is the same stack with a layer of HfO₂, less this stack's.", "check_against_measurements": "This method missed its check: for six elements, differences between mean shifts were 0.32 V off, where 0.25 was allowed and predicting no change gives 0.44. That supports a large change's direction, and not its size. The other quantities are unchecked. No measured shift was compared for Ge. Measured with Ti alone, in other stacks: about +0.25 V for 1 nm of its oxide (Maeng et al., Applied Physics Letters 96, 082905, 2010).", "limits": "There is no silicon channel, gate metal or fixed charge, and the layer was put at the interface by hand. The potentials have no explicit long-range electrostatics. PET-MAD's energies favour large dipoles more than r²SCAN's do, so it probably exaggerates differences between layers. The slab's free faces can set its gap. The melt's height is fixed by an assumed volume for each oxide, which the added thickness mostly repeats.", "note": "This is one small glass. Its step scatters from glass to glass by 0.6 to 1.2 V, depending on the layer, so only the mean of many is a prediction. A state's shares are as the DFT code divides it among the atoms, and another division would give other shares.", "zero_of_the_shifts": "The blank only adds HfO₂ to HfO₂, which should shift nothing, yet its vacuum step lies 0.26 ± 0.05 V from that of the stack with no layer, for an unknown cause. So the zero of these shifts is unsure by about that much, and those from the blank were mostly more negative than the measured ones. This layer's mean shift is negative from the blank and positive from the stack with no layer, so the calculation doesn't show which way it moves a threshold.", "threshold_shift_of_all_cells_V": {"mean": -0.12, "standard_error": 0.07, "cells": 124, "mean_from_the_stack_with_no_layer": 0.134}, "r2SCAN": {"vacuum_step_hafnia_less_silica_eV": -1.25, "slab_gap_eV": 2.866, "highest_filled_state_shares": {"O": 0.94, "Si": 0.0, "Hf": 0.05, "Ge": 0.0, "Ti": 0.0}, "lowest_empty_state_shares": {"O": 0.19, "Si": 0.0, "Hf": 0.02, "Ge": 0.0, "Ti": 0.79}, "threshold_shift_V": -0.375, "largest_force_left_eV_per_angstrom": 0.07, "dopants": {"Ge": {"effective_coordination_number": 3.99, "oxygen_bond_angstrom": 1.759, "share_of_its_oxygens_on_Si": 0.5, "share_of_its_oxygens_on_Hf": 0.21}, "Ti": {"effective_coordination_number": 4.93, "oxygen_bond_angstrom": 1.918, "share_of_its_oxygens_on_Si": 0.35, "share_of_its_oxygens_on_Hf": 0.53}}, "Si_O_Si_bridges": 39, "oxygens_on_one_Si": 18, "O_O_bonds": 0}, "structure_from_the_learned_potentials": {"cell_angstrom": [10.5, 10.5, 29.0], "elements": "O Si O O O O O O O O O O O Si Si Si O O Si Si O O O O Si Si O Si Si O Si O Si O O O O Si O Si Si O O O Si O O O O O Si O O O O O O O Si O Si O Si O O Si Si Si Si O O O O Hf O O O Hf O O O Hf O O Hf O O Hf Hf O O Hf O O O O Hf O O O O Hf Hf O Hf O Hf Hf O Hf O O O Hf O O Hf O O Hf O O O Hf Hf O Hf O O O O Hf Hf O O Hf O O O O O Hf O O O O O Ge Ti O O O O Ge O O Ti O O O Ti O O Ge O Ti O Ge", "tags": "100110001110111100110010000011100110110001111101011010011110000111001100121121222111221122211111122121222221211212221121221121112212211221112221111111111111111111111111", "positions_angstrom": [[4.955, 0.788, 15.408], [8.002, 7.991, 6.048], [7.133, 3.147, 7.419], [5.747, 7.987, 8.696], [7.827, 6.579, 9.558], [8.863, 3.274, 5.511], [6.727, 7.056, 5.661], [1.797, 2.548, 8.498], [7.801, 8.256, 11.967], [3.824, 2.7, 16.405], [9.699, 3.188, 15.915], [3.029, 1.208, 6.584], [7.642, 5.182, 12.882], [4.24, 7.643, 15.05], [10.443, 0.815, 11.048], [1.643, 3.703, 13.814], [7.755, 9.486, 5.386], [6.931, 1.698, 5.162], [1.504, 6.27, 11.979], [6.031, 5.835, 16.702], [6.109, 5.636, 7.794], [7.339, 0.576, 7.522], [9.224, 7.218, 14.033], [2.779, 5.827, 8.4], [5.842, 5.8, 6.207], [6.678, 1.872, 8.289], [9.803, 2.257, 7.967], [6.895, 0.259, 5.964], [5.147, 9.246, 9.463], [5.934, 3.309, 12.123], [6.992, 3.724, 13.315], [10.271, 7.116, 8.179], [10.006, 3.238, 6.648], [10.392, 6.402, 11.687], [4.213, 3.788, 9.951], [5.298, 10.439, 5.966], [5.045, 6.08, 10.135], [5.219, 2.753, 10.759], [10.113, 4.796, 7.094], [2.876, 5.554, 6.8], [8.895, 7.682, 8.838], [6.564, 2.287, 9.873], [10.42, 2.426, 10.584], [6.569, 9.882, 10.19], [8.028, 9.473, 10.906], [1.225, 0.611, 12.02], [8.03, 8.326, 7.633], [2.451, 5.604, 10.845], [1.516, 6.285, 6.215], [7.521, 5.962, 16.12], [9.539, 2.433, 14.493], [4.183, 9.732, 8.132], [4.705, 7.953, 13.518], [0.881, 2.665, 5.999], [4.234, 6.1, 6.076], [9.131, 8.844, 9.882], [1.678, 5.227, 13.226], [2.121, 7.757, 12.274], [3.619, 5.307, 9.781], [3.01, 3.944, 6.606], [10.464, 6.344, 6.755], [6.355, 4.455, 5.392], [4.367, 0.51, 7.169], [4.17, 1.525, 11.107], [0.429, 0.374, 9.513], [6.228, 6.53, 9.115], [2.219, 2.569, 6.918], [7.271, 3.165, 5.806], [0.408, 1.955, 9.085], [4.159, 8.877, 10.69], [9.401, 7.14, 5.749], [5.075, 1.674, 8.072], [7.358, 10.087, 19.996], [9.203, 10.071, 23.41], [2.197, 2.609, 18.463], [1.75, 9.469, 19.208], [5.703, 8.607, 22.017], [9.264, 5.733, 19.726], [2.203, 0.83, 21.83], [2.204, 3.356, 22.018], [7.454, 0.864, 23.786], [3.767, 8.83, 18.459], [1.95, 0.534, 15.163], [7.553, 4.766, 19.636], [7.452, 7.489, 22.306], [3.952, 6.115, 23.778], [0.161, 6.24, 16.462], [9.007, 7.25, 15.958], [2.204, 10.072, 23.411], [3.954, 8.923, 23.838], [9.201, 0.825, 21.827], [5.713, 0.821, 19.731], [0.49, 1.02, 17.408], [3.223, 0.192, 17.652], [4.612, 8.775, 16.165], [7.362, 7.285, 20.209], [7.568, 8.615, 18.697], [3.954, 0.865, 23.781], [2.204, 8.605, 22.019], [5.794, 9.75, 18.13], [5.704, 6.081, 21.825], [2.373, 5.913, 19.547], [3.953, 2.24, 22.311], [9.203, 3.35, 22.022], [5.703, 4.824, 23.407], [7.45, 3.675, 23.836], [3.952, 7.491, 22.308], [0.154, 3.024, 17.667], [7.452, 8.923, 23.833], [2.025, 5.84, 16.176], [3.951, 2.073, 20.17], [0.455, 3.672, 23.836], [7.34, 2.015, 20.295], [5.704, 10.074, 23.41], [9.205, 8.602, 22.018], [0.451, 6.113, 23.786], [9.02, 0.978, 19.731], [2.265, 7.34, 17.939], [9.207, 6.074, 21.825], [2.28, 0.892, 19.64], [2.198, 6.079, 21.828], [3.954, 3.674, 23.836], [0.511, 7.112, 20.078], [0.407, 8.331, 18.345], [0.453, 7.485, 22.312], [5.416, 2.116, 18.184], [5.872, 5.724, 19.753], [1.825, 4.012, 15.394], [0.454, 8.922, 23.838], [7.453, 6.116, 23.778], [3.505, 10.273, 13.049], [2.203, 4.823, 23.409], [7.452, 2.237, 22.312], [9.415, 9.634, 18.811], [3.902, 7.274, 20.0], [0.454, 2.237, 22.31], [5.703, 3.357, 22.016], [9.706, 0.803, 14.768], [4.113, 4.663, 19.825], [0.336, 4.693, 19.07], [5.706, 0.831, 21.829], [9.203, 4.822, 23.41], [0.451, 0.862, 23.782], [2.666, 7.346, 15.092], [9.041, 2.496, 18.488], [6.194, 3.564, 14.758], [2.812, 2.722, 13.202], [3.333, 1.006, 16.112], [8.694, 6.674, 12.45], [5.914, 6.886, 18.025], [8.976, 0.216, 11.48], [0.245, 2.96, 13.533], [4.076, 10.039, 19.996], [3.606, 8.682, 12.337], [9.061, 7.153, 18.227], [2.845, 4.945, 17.793], [6.222, 10.062, 16.33], [7.076, 1.15, 16.448], [8.214, 2.665, 13.586], [5.647, 4.395, 17.357], [5.793, 2.546, 16.25], [0.447, 1.638, 20.209], [4.911, 6.245, 15.592], [2.879, 1.217, 12.292], [7.627, 8.812, 16.49], [3.899, 3.311, 18.427], [0.058, 8.954, 16.332], [0.361, 0.152, 15.909]]}, "structure_after_r2SCAN": {"cell_angstrom": [10.5, 10.5, 29.0], "elements": "O Si O O O O O O O O O O O Si Si Si O O Si Si O O O O Si Si O Si Si O Si O Si O O O O Si O Si Si O O O Si O O O O O Si O O O O O O O Si O Si O Si O O Si Si Si Si O O O O Hf O O O Hf O O O Hf O O Hf O O Hf Hf O O Hf O O O O Hf O O O O Hf Hf O Hf O Hf Hf O Hf O O O Hf O O Hf O O Hf O O O Hf Hf O Hf O O O O Hf Hf O O Hf O O O O O Hf O O O O O Ge Ti O O O O Ge O O Ti O O O Ti O O Ge O Ti O Ge", "tags": "100110001110111100110010000011100110110001111101011010011110000111001100121121222111221122211111122121222221211212221121221121112212211221112221111111111111111111111111", "positions_angstrom": [[4.851, 1.104, 15.229], [8.002, 7.991, 6.048], [7.133, 3.147, 7.419], [5.762, 7.988, 8.71], [7.831, 6.584, 9.567], [8.863, 3.274, 5.511], [6.727, 7.056, 5.661], [1.797, 2.548, 8.498], [7.712, 8.338, 11.888], [3.734, 3.037, 16.196], [9.434, 3.446, 15.691], [3.029, 1.208, 6.584], [7.574, 5.344, 12.717], [4.1, 7.908, 14.917], [10.388, 0.896, 11.056], [1.5, 3.871, 13.805], [7.755, 9.486, 5.386], [6.931, 1.698, 5.162], [1.483, 6.357, 11.935], [5.9, 6.137, 16.525], [6.109, 5.636, 7.794], [7.339, 0.576, 7.522], [9.221, 7.362, 13.851], [2.779, 5.827, 8.4], [5.842, 5.8, 6.207], [6.678, 1.872, 8.289], [9.803, 2.257, 7.967], [6.895, 0.259, 5.964], [5.15, 9.266, 9.431], [5.8, 3.502, 12.016], [6.88, 3.922, 13.163], [10.271, 7.116, 8.179], [10.006, 3.238, 6.648], [10.389, 6.422, 11.577], [4.175, 3.807, 9.815], [5.298, 10.439, 5.966], [5.032, 6.088, 10.138], [5.149, 2.814, 10.694], [10.113, 4.796, 7.094], [2.876, 5.554, 6.8], [8.895, 7.682, 8.838], [6.522, 2.31, 9.869], [10.376, 2.489, 10.552], [6.546, 9.965, 10.107], [7.988, 9.542, 10.84], [1.125, 0.742, 12.083], [8.03, 8.326, 7.633], [2.463, 5.59, 10.889], [1.516, 6.285, 6.215], [7.351, 6.299, 15.865], [9.373, 2.662, 14.292], [4.183, 9.732, 8.132], [4.648, 8.089, 13.396], [0.881, 2.665, 5.999], [4.234, 6.1, 6.076], [9.113, 8.875, 9.857], [1.665, 5.441, 13.31], [2.054, 7.871, 12.117], [3.602, 5.329, 9.775], [3.01, 3.944, 6.606], [10.464, 6.344, 6.755], [6.355, 4.455, 5.392], [4.367, 0.51, 7.169], [4.068, 1.649, 11.135], [0.433, 0.411, 9.557], [6.225, 6.526, 9.123], [2.219, 2.569, 6.918], [7.271, 3.165, 5.806], [0.406, 1.977, 9.086], [4.134, 8.954, 10.633], [9.401, 7.14, 5.749], [5.075, 1.674, 8.072], [7.256, 10.387, 19.776], [9.093, 10.371, 23.184], [2.079, 2.934, 18.267], [1.645, 9.777, 18.961], [5.593, 8.908, 21.79], [9.151, 6.04, 19.505], [2.093, 1.13, 21.604], [2.094, 3.656, 21.792], [7.344, 1.165, 23.56], [3.64, 9.135, 18.251], [1.871, 0.819, 14.957], [7.45, 5.072, 19.434], [7.342, 7.789, 22.08], [3.842, 6.415, 23.552], [0.059, 6.522, 16.252], [8.893, 7.529, 15.753], [2.094, 10.373, 23.185], [3.844, 9.223, 23.612], [9.091, 1.125, 21.601], [5.611, 1.118, 19.517], [0.42, 1.363, 17.142], [3.126, 0.524, 17.453], [4.499, 9.054, 15.994], [7.264, 7.587, 19.984], [7.463, 8.923, 18.476], [3.844, 1.165, 23.555], [2.094, 8.906, 21.793], [5.692, 10.058, 17.914], [5.594, 6.382, 21.599], [2.257, 6.217, 19.322], [3.843, 2.54, 22.085], [9.093, 3.651, 21.796], [5.594, 5.124, 23.181], [7.34, 3.975, 23.61], [3.842, 7.791, 22.082], [0.062, 3.365, 17.368], [7.342, 9.223, 23.607], [1.911, 6.113, 15.94], [3.845, 2.383, 19.946], [0.345, 3.972, 23.61], [7.232, 2.319, 20.06], [5.594, 10.374, 23.184], [9.095, 8.902, 21.792], [0.341, 6.413, 23.56], [8.921, 1.298, 19.494], [2.142, 7.631, 17.7], [9.097, 6.375, 21.599], [2.171, 1.196, 19.422], [2.088, 6.379, 21.602], [3.844, 3.974, 23.61], [0.392, 7.428, 19.862], [0.297, 8.63, 18.129], [0.343, 7.786, 22.086], [5.299, 2.417, 17.979], [5.768, 6.018, 19.534], [1.536, 4.14, 15.413], [0.344, 9.222, 23.612], [7.343, 6.416, 23.552], [3.421, 10.375, 12.996], [2.093, 5.123, 23.183], [7.342, 2.538, 22.086], [9.312, 9.948, 18.574], [3.783, 7.585, 19.771], [0.344, 2.537, 22.084], [5.593, 3.657, 21.79], [9.608, 1.043, 14.542], [3.992, 4.977, 19.626], [0.229, 5.028, 18.817], [5.596, 1.131, 21.603], [9.094, 5.122, 23.184], [0.341, 1.163, 23.556], [2.518, 7.686, 14.906], [8.986, 2.825, 18.269], [6.116, 3.872, 14.615], [2.682, 2.885, 13.214], [3.228, 1.344, 15.923], [8.671, 6.77, 12.297], [5.829, 7.206, 17.826], [8.915, 0.288, 11.426], [0.096, 3.234, 13.367], [3.964, 10.345, 19.782], [3.524, 8.805, 12.244], [8.947, 7.449, 17.988], [2.748, 5.26, 17.576], [6.116, 10.349, 16.117], [6.976, 1.435, 16.251], [8.058, 2.811, 13.363], [5.565, 4.708, 17.222], [5.702, 2.836, 16.094], [0.343, 1.914, 19.996], [4.675, 6.486, 15.507], [2.778, 1.357, 12.327], [7.527, 9.118, 16.262], [3.776, 3.626, 18.232], [-0.045, 9.245, 16.114], [0.274, 0.432, 15.685]]}, "run_times": ["melt and quench of 2 cells with the learned potential PET-MAD, 64 runs (168 atoms): 2,103 to 5,665 s each on 4 vCPUs (AMD EPYC, Intel Xeon).", "r²SCAN relaxation, 126 runs (168 atoms): 106 to 608 s each on 16 vCPUs (AMD EPYC, Intel Xeon).", "HSE06 single point, 4 runs (168 atoms): 455 to 755 s each on 16 vCPUs (AMD EPYC)."]}